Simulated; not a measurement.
{"formula": "SmPt2Si2", "space_group": "P4/nmm", "property": "surface energy and work function", "of": {"face": "(1 0 1)", "termination": "half a plane of Sm, with PtSi at 0.97 Å beneath it as cut"}, "method": {"name": "r²SCAN on a slab", "program": "our DFT code", "known_error": "In our r²SCAN tests, work functions were 0.2 eV too low on average and up to 0.7 (37 faces of 16 crystals), and five elements' mean surface energies within 21% of measurement; compounds' are untested."}, "notes": ["The surface stress is rough: in our test on one face of a metal, it went from 0.8 to 1.9 N/m with the mesh and the thickness.", "The cut leaves half of one plane on each side, and a face that ends in a whole plane can have very different values.", "The cut breaks 17.7 Sm–Pt (3.22 to 3.27 Å), 17.7 Sm–Si (3.20 to 3.22 Å), 8.9 Pt–Si (2.43 to 2.48 Å) and 4.4 Pt–Pt (2.99 Å) bonds per nm², for the two new faces together.", "The slab is bare and stoichiometric. A learned potential (PET-OMat) chose its cut and starting positions, from which r²SCAN relaxed it. A reconstruction may have been missed, and no other thickness was tried.", "The values leave out spin–orbit coupling.", "The remaining notes are on the crystal's structure and ground state.", "Sm is calculated as trivalent, with its 4f electrons held in the core, so their moment and levels are left out. Its PAW file is pslibrary's, regenerated with an added f projector that was set by agreement with VASP.", "The ground state's values with spin–orbit coupling are our DFT code's without it, plus the changes that VASP finds in r²SCAN, since our DFT code can't add it with our PAW files that hold 4f electrons in the core."], "values": {"surface_energy_J_per_m2": 1.51, "work_function_eV": 3.09, "tensile_surface_stress_averaged_over_directions_N_per_m": 1.4, "outer_atoms_move_out_from_slab_middle_A": {"Sm": {"least": -0.39, "greatest": -0.27}}}, "structure": {"origin_choice": 2, "cell": {"a": 4.224, "c": 9.8}, "sites": [["Sm", "2c", 0.25, 0.25, 0.255], ["Pt", "2a", 0.75, 0.25, 0], ["Pt", "2c", 0.25, 0.25, 0.6219], ["Si", "2b", 0.75, 0.25, 0.5], ["Si", "2c", 0.25, 0.25, 0.868]], "relaxed_in": "r²SCAN", "starting_structure": "a calculated one from the Materials Project", "slab": {"atoms": 60, "thickness_A": 11.6, "surface_cell": {"a": 8.45, "b": 10.67, "gamma": 90.0}}}, "ground_state": {"method": "r²SCAN", "program": "our DFT code", "energy_above_hull_meV_per_atom": 0, "magnetic_order_without_4f_moments": "none"}, "notes_on_the_results": {"notes": ["Another cut of this face gives 1.53 J/m², as the mean of its two sides.", "Another cut of this face gives 1.49 J/m²."]}, "run_times": {"this_property": ["The learned potential PET-OMat, first guess at the structure, which DFT may not use (10 atoms): 11 s on 4 vCPUs (Intel Xeon).", "The learned potential PET-OMat, screening and relaxations of candidate slabs, 4 runs (at most 112 atoms): from 26 s (1 face) to 4.1 min (13 faces) on 16 vCPUs, summing to 5.8 min.", "Our DFT code, r²SCAN relaxation in a fixed cell, 6 runs (cell with vacuum): from 18 s (20 atoms, 81 k-points, 4 steps) to 2.0 min (60 atoms, 20 k-points, 6 steps) on 16 vCPUs (AMD EPYC), summing to 5.3 min.", "Our DFT code, r²SCAN single point, 8 runs: from 9 s (10 atoms, 1,183 k-points) to 1.7 min (60 atoms, 42 k-points, cell with vacuum) on 16 vCPUs (AMD EPYC), summing to 5.2 min.", "Our DFT code, r²SCAN single point, 2 runs (10 atoms): 36 s (1,248 k-points) and 50 s (1,326 k-points) on 4 vCPUs.", "Our DFT code, r²SCAN single point (30 atoms, 78 k-points, cell with vacuum): 4 s on one H100 GPU.", "Together these used 4.5 vCPU-hours and 4 s of an H100.", "These runs were for 6 cuts of its faces together."]}}